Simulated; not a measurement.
{"material": "Nb₃Ga₂ on InAlP₂(001)", "family": "metallic compounds on III–V and II–VI semiconductors", "design": {"semiconductor": "InAlP2", "face": "(001)", "contact": "Nb3Ga2"}, "name": "Nb₃Ga₂ on InAlP₂(001)", "semiconductor": "InAlP2", "semiconductor_face": "(001)", "contact": "Nb3Ga2", "contact_structure": "relaxed from COD 1523839", "contact_space_group": "P4/mbm", "spin": "none, so any magnetic order is left out", "terminating_element": null, "segregated_element": null, "method": "Periodic cells of alternating semiconductor and contact, each with two interfaces and its own orientation of the contact, which takes the strain. The learned potential PET-MAD chose each cell's endings and arrangement. Our DFT code then relaxed all but the semiconductor's middle in r²SCAN (with that build's own PAW datasets, at 480 eV). That build's own runs of the bulk crystals set its energies and levels against tables of the crystals' lattices, energies of formation and HSE06 band edges. Those tables and the comparison with measurements were made beforehand, with older builds of our DFT code. A barrier joins r²SCAN's Fermi level to the bulk's HSE06 band edges through the electrostatic potential in that middle, with spin–orbit coupling in the valence edge. It and the interface energy are means of the cell's two interfaces. The interface energy is against the bulk semiconductor and the strained contact, whose strain energy is the learned potential's, at the chemical potentials given, which are in the middle of any range that is left free, and against the pure element for any added atoms. That with no reservoir has each cell at the potentials that favour it least, of those that the two crystals allow with the difference between the two mixed elements held as given. A relaxation has settled once its forces are under 0.12 eV/Å and the next step promises under 0.03 eV, or once they are under 0.35 eV/Å and two steps have gained under 0.03 eV.", "check_against_measurements": {"summary": "This method failed its comparison with measurements on such contacts. Against 47 published barriers of cleanly laid contacts on III–V crystals, nearly all pure metals and two on an antimony-covered face, it was 0.30 eV off (root mean square), and 0.19 eV too low on average. The difference between two contacts on one crystal was 0.22 eV off, which is worse than the 0.17 eV of predicting none, though the difference between two semiconductors under one metal did beat that. These compounds, the ordered alloys and interface energies are unchecked. So these values are this method's, and aren't known to be a real contact's.", "properties": {}}, "notes": ["with one cell, the barrier is that of the arrangement found, and another search could give a different one", "every interface is clean and at 0 K; the search lets the outer 3 to 4 Å of each crystal mix, which for a reactive metal can take up most or all of the contact, as that may be only 11 Å thick", "the search is short and can miss the lowest arrangement, and the barriers have no image lowering or band bending", "the k-mesh is shifted to leave out the zone's centre, so states at a band's very edge aren't sampled; a negative barrier means that the Fermi level lies in the band, and its size is rough", "VASP supplied the band edges' small steps from the k-mesh to the true extrema, and the spin–orbit shift", "the two mixed elements' chemical potentials differ as the energies of formation of InP and AlP do, or as nearly as the contact allows", "InAlP₂ is an ordered crystal, which stands for the alloy with equal parts"], "caution": "Some of these results are doubtful; see the notes after them.", "electron_barrier_eV": 1.1, "hole_barrier_eV": 1.14, "hse06_band_gap_eV": 2.23, "interface_energy_J_per_m2": 0.76, "interface_energy_with_no_reservoir_J_per_m2": 1.08, "values_are": "means over the cells", "cells_without_a_result": 0, "barrier_standard_error_eV": 0.14, "barrier_standard_error_is": "from the 0.14 eV by which such a contact's cells usually scatter", "chemical_potentials_against_the_elements_eV": {"In": -0.36, "Al": -1.1, "P": -0.36, "Nb": -0.37, "Ga": -0.56}, "cells": [{"contact_face": "(100)", "contact_strains_percent": [6.9, -6.8], "area_angstrom2": 96.6, "formula": "Al24Ga33In24Nb53P55", "electron_barrier_eV": 1.1, "hole_barrier_eV": 1.14, "interface_energy_J_per_m2": 0.76, "rough_electron_barriers_at_the_semiconductors_upper_and_lower_faces_from_the_field_in_its_middle_eV": [0.97, 1.23], "k_mesh": [4, 2, 1], "largest_force_eV_per_angstrom": 0.065, "relaxation_settled": true, "thickest_mixed_layer_angstrom": 1.2, "contact_atoms": 86, "contact_atoms_over_3.6_angstrom_from_the_semiconductors": 56, "structure_from_the_learned_potential": {"lattice_angstrom": [[8.024, -0.0, 0.0], [-0.0, 12.035, 0.0], [1.054, 0.079, 39.135]], "species": ["Nb", "Nb", "Nb", "Nb", "Ga", "Ga", "Ga", "Ga", "Nb", "Nb", "Nb", "Nb", "Nb", "Nb", "Nb", "P", "P", "Nb", "P", "Ga", "P", "P", "P", "P", "In", "In", "In", "In", "In", "In", "P", "P", "P", "P", "P", "P", "Al", "Al", "Al", "Al", "Al", "Al", "P", "P", "P", "P", "P", "P", "In", "In", "In", "In", "In", "In", "P", "P", "P", "P", "P", "P", "Al", "Al", "Al", "Al", "Al", "Al", "P", "P", "P", "P", "P", "P", "In", "In", "In", "In", "In", "In", "P", "P", "P", "P", "P", "P", "Al", "Al", "Al", "Al", "Al", "Al", "P", "P", "P", "P", "P", "P", "In", "In", "In", "In", "In", "In", "P", "P", "P", "P", "P", "P", "Al", "Al", "Al", "Al", "Al", "Al", "P", "P", "P", "P", "Nb", "P", "Ga", "Nb", "Nb", "Ga", "Ga", "Nb", "Ga", "Nb", "P", "Nb", "Nb", "Nb", "Nb", "Ga", "Ga", "Ga", "Ga", "Nb", "Nb", "Nb", "Nb", "Nb", "Nb", "Nb", "Nb", "Ga", "Ga", "Ga", "Ga", "Nb", "Nb", "Nb", "Nb", "Ga", "Ga", "Ga", "Ga", "Nb", "Nb", "Nb", "Nb", "Nb", "Nb", "Nb", "Nb", "Ga", "Ga", "Ga", "Ga", "Nb", "Nb", "Nb", "Nb", "Ga", "Ga", "Ga", "Ga", "Nb", "Nb", "Nb", "Nb", "Nb", "Nb", "Nb", "Nb", "Ga", "Ga", "Ga", "Ga"], "cartesian_positions_angstrom": [[1.167, 0.185, -14.812], [5.209, 6.208, -14.788], [7.179, 3.218, -14.807], [3.236, 9.213, -14.597], [7.453, 7.329, -14.167], [3.36, 1.334, -14.015], [1.394, 4.352, -14.036], [5.446, 10.324, -13.726], [6.382, 0.766, -13.574], [0.377, 9.764, -13.578], [4.395, 3.731, -13.554], [2.32, 6.71, -13.346], [1.01, 2.24, -12.648], [7.169, 5.223, -12.685], [5.497, 8.032, -12.492], [0.411, 11.888, -12.334], [4.576, 5.796, -12.301], [2.941, 11.525, -12.289], [6.5, 2.884, -12.206], [2.724, 8.862, -11.862], [0.078, 7.766, -11.982], [3.347, 2.093, -11.795], [1.318, 4.657, -11.667], [5.33, 11.727, -11.397], [2.018, 6.561, -9.968], [5.945, 9.714, -9.915], [5.899, 6.681, -9.845], [5.937, 1.689, -9.847], [2.134, 10.3, -9.645], [2.113, 1.208, -9.663], [7.986, 6.103, -8.419], [8.03, 1.96, -8.395], [7.99, 10.017, -8.354], [3.952, 6.063, -8.326], [4.035, 1.993, -8.185], [4.12, 10.013, -8.12], [-0.002, 4.043, -7.121], [3.985, 4.055, -7.017], [8.011, 12.017, -7.015], [-0.002, 8.038, -7.003], [4.001, 8.007, -6.923], [4.074, 12.028, -6.892], [6.074, 0.004, -5.644], [6.028, 4.023, -5.752], [6.033, 8.011, -5.675], [2.002, -0.003, -5.7], [1.969, 4.02, -5.736], [1.982, 8.019, -5.675], [6.018, 10.03, -4.14], [6.018, 2.006, -4.14], [6.018, 6.018, -4.14], [2.006, 10.03, -4.14], [2.006, 2.006, -4.14], [2.006, 6.018, -4.14], [0.0, 10.03, -2.588], [0.0, 2.006, -2.588], [0.0, 6.018, -2.588], [4.012, 10.03, -2.588], [4.012, 2.006, -2.588], [4.012, 6.018, -2.588], [0.0, 0.0, -1.294], [-0.0, 4.012, -1.294], [-0.0, 8.024, -1.294], [4.012, 12.035, -1.294], [4.012, 4.012, -1.294], [4.012, 8.024, -1.294], [6.018, 0.0, 0.0], [6.018, 4.012, 0.0], [6.018, 8.024, 0.0], [2.006, 0.0, 0.0], [2.006, 4.012, 0.0], [2.006, 8.024, 0.0], [6.018, 10.03, 1.552], [6.018, 2.006, 1.552], [6.018, 6.018, 1.552], [2.006, 10.03, 1.552], [2.006, 2.006, 1.552], [2.006, 6.018, 1.552], [0.0, 10.03, 3.104], [0.0, 2.006, 3.104], [0.0, 6.018, 3.104], [4.012, 10.03, 3.104], [4.012, 2.006, 3.104], [4.012, 6.018, 3.104], [0.0, 0.0, 4.398], [-0.0, 4.012, 4.398], [-0.0, 8.024, 4.398], [4.012, 12.035, 4.398], [4.012, 4.012, 4.398], [4.012, 8.024, 4.398], [6.031, 0.045, 5.663], [6.0, 4.025, 5.68], [6.005, 8.008, 5.688], [2.01, -0.015, 5.7], [1.998, 4.026, 5.744], [2.028, 7.95, 5.705], [6.104, 10.065, 7.156], [2.157, 9.974, 7.202], [6.068, 2.039, 7.232], [5.898, 6.009, 7.261], [1.939, 1.986, 7.27], [1.993, 6.009, 7.386], [4.023, 2.066, 8.691], [0.114, 9.943, 8.648], [7.881, 5.908, 8.788], [4.165, 10.077, 8.769], [7.976, 1.918, 8.945], [3.979, 6.112, 9.096], [7.435, 8.018, 9.85], [4.244, 0.072, 10.023], [0.05, 11.796, 10.127], [7.946, 3.979, 10.217], [4.146, 3.919, 10.242], [4.712, 8.287, 10.267], [2.178, 0.219, 11.175], [2.075, 4.18, 11.463], [6.377, 10.809, 11.521], [0.795, 7.593, 11.641], [3.092, 6.517, 11.773], [4.51, 2.034, 11.86], [6.518, 3.432, 12.388], [6.425, 8.415, 12.532], [4.353, 11.546, 12.821], [1.589, 10.781, 12.872], [5.469, 5.83, 12.831], [0.324, 5.412, 12.857], [3.569, 8.905, 12.857], [2.161, 2.129, 12.926], [7.733, 1.239, 13.038], [3.166, 4.7, 13.901], [7.213, 10.972, 13.955], [1.265, 7.839, 14.029], [5.375, 1.72, 14.092], [5.079, 9.615, 14.746], [6.934, 6.702, 14.728], [0.856, 3.615, 14.76], [3.029, 0.56, 14.876], [4.143, 7.201, 15.017], [6.164, 4.248, 15.147], [2.331, 10.181, 15.313], [0.292, 1.237, 15.46], [5.224, 11.683, 16.291], [7.191, 8.699, 16.254], [3.143, 2.702, 16.24], [1.093, 5.703, 16.198], [0.063, 11.067, 16.576], [2.055, 8.056, 16.608], [6.031, 2.14, 16.615], [3.982, 5.15, 16.512], [2.287, 0.21, 17.478], [4.306, 9.232, 17.414], [0.238, 3.29, 17.449], [6.246, 6.259, 17.384], [4.492, 1.386, 18.316], [6.521, 10.391, 18.326], [2.483, 4.392, 18.284], [0.448, 7.381, 18.302], [1.339, 9.783, 18.657], [3.352, 6.799, 18.64], [7.338, 0.78, 18.638], [5.309, 3.821, 18.605], [4.351, 11.325, 19.733], [6.332, 8.323, 19.755], [2.335, 2.295, 19.723], [0.33, 5.299, 19.719], [1.478, 11.899, 20.047], [3.51, 8.901, 20.04], [7.483, 2.884, 20.025], [5.524, 5.887, 20.014], [5.268, 1.742, 20.907], [7.259, 10.764, 20.932], [3.274, 4.757, 20.894], [1.266, 7.769, 20.902], [3.055, 0.59, 21.769], [4.986, 9.654, 21.83], [1.021, 3.602, 21.741], [7.057, 6.626, 21.759], [2.158, 10.221, 22.096], [4.257, 7.188, 22.055], [0.18, 1.176, 22.084], [6.204, 4.196, 22.074], [5.203, 11.7, 23.279], [7.161, 8.745, 23.147], [3.18, 2.721, 23.14], [1.21, 5.721, 23.09], [-0.005, 11.129, 23.547], [2.204, 8.108, 23.505], [6.055, 2.099, 23.49], [4.07, 5.137, 23.518]]}, "structure_relaxed_in_r2scan": {"lattice_angstrom": [[8.024, 0.0, 0.0], [0.0, 12.035, 0.0], [1.019, 0.107, 39.15]], "species": ["Nb", "Nb", "Nb", "Nb", "Ga", "Ga", "Ga", "Ga", "Nb", "Nb", "Nb", "Nb", "Nb", "Nb", "Nb", "P", "P", "Nb", "P", "Ga", "P", "P", "P", "P", "In", "In", "In", "In", "In", "In", "P", "P", "P", "P", "P", "P", "Al", "Al", "Al", "Al", "Al", "Al", "P", "P", "P", "P", "P", "P", "In", "In", "In", "In", "In", "In", "P", "P", "P", "P", "P", "P", "Al", "Al", "Al", "Al", "Al", "Al", "P", "P", "P", "P", "P", "P", "In", "In", "In", "In", "In", "In", "P", "P", "P", "P", "P", "P", "Al", "Al", "Al", "Al", "Al", "Al", "P", "P", "P", "P", "P", "P", "In", "In", "In", "In", "In", "In", "P", "P", "P", "P", "P", "P", "Al", "Al", "Al", "Al", "Al", "Al", "P", "P", "P", "P", "Nb", "P", "Ga", "Nb", "Nb", "Ga", "Ga", "Nb", "Ga", "Nb", "P", "Nb", "Nb", "Nb", "Nb", "Ga", "Ga", "Ga", "Ga", "Nb", "Nb", "Nb", "Nb", "Nb", "Nb", "Nb", "Nb", "Ga", "Ga", "Ga", "Ga", "Nb", "Nb", "Nb", "Nb", "Ga", "Ga", "Ga", "Ga", "Nb", "Nb", "Nb", "Nb", "Nb", "Nb", "Nb", "Nb", "Ga", "Ga", "Ga", "Ga", "Nb", "Nb", "Nb", "Nb", "Ga", "Ga", "Ga", "Ga", "Nb", "Nb", "Nb", "Nb", "Nb", "Nb", "Nb", "Nb", "Ga", "Ga", "Ga", "Ga"], "cartesian_positions_angstrom": [[1.222, 0.152, -14.826], [5.229, 6.21, -14.793], [7.191, 3.233, -14.798], [3.279, 9.162, -14.579], [7.484, 7.287, -14.128], [3.428, 1.288, -13.995], [1.425, 4.351, -14.029], [5.455, 10.373, -13.752], [6.452, 0.752, -13.596], [0.369, 9.755, -13.578], [4.443, 3.721, -13.558], [2.394, 6.716, -13.418], [1.057, 2.229, -12.671], [7.198, 5.198, -12.619], [5.425, 8.082, -12.561], [0.437, 11.876, -12.369], [4.597, 5.815, -12.316], [2.906, 11.528, -12.236], [6.501, 2.836, -12.194], [2.638, 8.827, -11.836], [-0.066, 7.787, -11.924], [3.369, 2.082, -11.77], [1.384, 4.655, -11.665], [5.336, 11.74, -11.361], [2.025, 6.647, -10.004], [5.949, 9.722, -9.9], [5.892, 6.72, -9.843], [5.91, 1.713, -9.826], [2.141, 10.3, -9.628], [2.086, 1.226, -9.662], [8.002, 6.106, -8.456], [8.015, 1.956, -8.389], [7.995, 10.013, -8.338], [3.932, 6.058, -8.348], [4.009, 1.989, -8.171], [4.12, 10.01, -8.106], [-0.009, 4.051, -7.125], [3.973, 4.055, -7.013], [8.007, 12.014, -7.013], [-0.009, 8.023, -7.01], [3.992, 7.989, -6.928], [4.069, 12.029, -6.884], [6.07, 0.003, -5.639], [6.021, 4.026, -5.749], [6.025, 8.009, -5.676], [1.996, -0.002, -5.691], [1.959, 4.025, -5.729], [1.975, 8.017, -5.673], [6.018, 10.03, -4.14], [6.018, 2.006, -4.14], [6.018, 6.018, -4.14], [2.006, 10.03, -4.14], [2.006, 2.006, -4.14], [2.006, 6.018, -4.14], [0.0, 10.03, -2.588], [0.0, 2.006, -2.588], [0.0, 6.018, -2.588], [4.012, 10.03, -2.588], [4.012, 2.006, -2.588], [4.012, 6.018, -2.588], [0.0, 0.0, -1.294], [0.0, 4.012, -1.294], [0.0, 8.024, -1.294], [4.012, 12.035, -1.294], [4.012, 4.012, -1.294], [4.012, 8.024, -1.294], [6.018, 0.0, 0.0], [6.018, 4.012, 0.0], [6.018, 8.024, 0.0], [2.006, 0.0, 0.0], [2.006, 4.012, 0.0], [2.006, 8.024, 0.0], [6.018, 10.03, 1.552], [6.018, 2.006, 1.552], [6.018, 6.018, 1.552], [2.006, 10.03, 1.552], [2.006, 2.006, 1.552], [2.006, 6.018, 1.552], [0.0, 10.03, 3.104], [0.0, 2.006, 3.104], [0.0, 6.018, 3.104], [4.012, 10.03, 3.104], [4.012, 2.006, 3.104], [4.012, 6.018, 3.104], [0.0, 0.0, 4.398], [0.0, 4.012, 4.398], [0.0, 8.024, 4.398], [4.012, 12.035, 4.398], [4.012, 4.012, 4.398], [4.012, 8.024, 4.398], [6.029, 0.038, 5.663], [6.003, 4.027, 5.687], [6.011, 8.001, 5.699], [2.005, -0.034, 5.7], [1.998, 4.011, 5.746], [2.027, 7.945, 5.706], [6.098, 10.063, 7.16], [2.145, 9.958, 7.21], [6.065, 2.031, 7.225], [5.92, 5.998, 7.276], [1.917, 1.962, 7.263], [2.023, 5.997, 7.379], [4.012, 1.982, 8.672], [0.106, 9.965, 8.661], [7.921, 5.916, 8.791], [4.154, 10.036, 8.771], [7.958, 1.936, 8.95], [4.007, 6.062, 9.091], [7.455, 8.024, 9.846], [4.25, 0.019, 10.028], [0.035, 11.823, 10.133], [7.981, 3.993, 10.244], [4.023, 3.86, 10.156], [4.7, 8.262, 10.288], [2.178, 0.146, 11.225], [2.089, 4.216, 11.474], [6.353, 10.817, 11.515], [0.773, 7.62, 11.669], [3.12, 6.529, 11.838], [4.469, 2.118, 11.844], [6.537, 3.459, 12.418], [6.449, 8.412, 12.525], [4.328, 11.58, 12.831], [1.533, 10.654, 12.837], [5.493, 5.836, 12.839], [0.349, 5.441, 12.854], [3.549, 8.924, 12.873], [2.126, 2.149, 12.886], [7.706, 1.308, 13.067], [3.186, 4.71, 13.911], [7.166, 11.042, 13.961], [1.244, 7.87, 14.069], [5.33, 1.752, 14.083], [5.071, 9.625, 14.73], [6.935, 6.706, 14.741], [0.861, 3.644, 14.732], [2.98, 0.604, 14.856], [4.16, 7.209, 14.994], [6.158, 4.274, 15.159], [2.356, 10.196, 15.272], [0.264, 1.261, 15.475], [5.196, 11.72, 16.257], [7.175, 8.719, 16.244], [3.144, 2.724, 16.258], [1.091, 5.732, 16.205], [0.083, 11.058, 16.558], [2.089, 8.079, 16.613], [6.026, 2.16, 16.62], [3.998, 5.168, 16.518], [2.272, 0.244, 17.466], [4.306, 9.27, 17.422], [0.246, 3.313, 17.434], [6.259, 6.275, 17.403], [4.484, 1.408, 18.323], [6.512, 10.436, 18.321], [2.486, 4.426, 18.293], [0.453, 7.425, 18.303], [1.363, 9.816, 18.664], [3.372, 6.826, 18.63], [7.368, 0.81, 18.617], [5.332, 3.841, 18.613], [4.373, 11.347, 19.75], [6.347, 8.352, 19.751], [2.362, 2.331, 19.746], [0.342, 5.328, 19.729], [1.478, 11.941, 20.048], [3.517, 8.932, 20.044], [7.49, 2.917, 20.026], [5.52, 5.923, 20.025], [5.274, 1.768, 20.918], [7.265, 10.792, 20.931], [3.272, 4.785, 20.901], [1.27, 7.8, 20.905], [3.059, 0.609, 21.776], [5.008, 9.651, 21.848], [1.036, 3.613, 21.766], [7.061, 6.65, 21.773], [2.14, 10.242, 22.102], [4.212, 7.214, 22.069], [0.16, 1.203, 22.082], [6.188, 4.22, 22.09], [5.2, 11.717, 23.262], [7.18, 8.761, 23.183], [3.183, 2.722, 23.189], [1.212, 5.742, 23.114], [-0.007, 11.151, 23.533], [2.166, 8.142, 23.524], [6.057, 2.111, 23.494], [4.069, 5.142, 23.516]]}}], "notes_on_the_results": {"notes": ["in cell 1 the two interfaces together are rich in the semiconductor's anions, as the search could choose among a face's endings and add atoms; a real contact with fewer to draw on could have another barrier", "the search could add or remove atoms at the chemical potentials given, as if from a reservoir, and the interface energy includes what that gained; had the two crystals been their only source, with pure elements left over or the alloy's proportions shifted, the same cells would give 1.08 J/m², or less if those elements reacted in turn", "along (001) this ordered alloy is a stack of pure planes, and the search tried only three of each face's four endings, so which parent compound's layer meets the contact, and a surplus of up to a plane, may come from that limit or from only a slight preference"]}, "run_times": ["structure search with the learned potential PET-MAD (189 atoms): 694 s on 16 vCPUs (Intel Xeon).", "r²SCAN relaxation of a contact's cell in our DFT code (189 atoms): 177 s on 32 vCPUs (Intel Xeon).", "r²SCAN single point of a contact's cell in our DFT code (189 atoms): 102 s on 32 vCPUs (Intel Xeon).", "r²SCAN single point of the bulk semiconductor in our DFT code (4 atoms): 7 s on 16 vCPUs (Intel Xeon).", "r²SCAN single points of the bulk references in our DFT code, 6 runs (1 to 10 atoms): 5 to 11 s each on 8 vCPUs (AMD EPYC, Intel Xeon).", "r²SCAN single points of the bulk references in our DFT code (1 atoms): 5 s on 16 vCPUs (AMD EPYC)."]}